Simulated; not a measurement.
{"formula": "NiPd3Sb2", "space_group": "Ibam", "property": "electric field gradients and quadrupole couplings", "method": {"name": "r²SCAN", "program": "our DFT code", "known_error": "In our tests on 74 crystals, 83 quadrupole couplings of various elements lay typically 10% from the measured ones, and within 25% four times in five, though small ones can be far off."}, "notes": ["The gradients are for atoms at rest. Vzz is the tensor's principal value of largest size. A coupling is the size of eQVzz/h, for the isotope's tabulated quadrupole moment Q (Stone, IAEA, INDC(NDS)-0833, 2021). A site's number counts its element's sites in the structure's order.", "Spin–orbit coupling is left out, which can move the gradients at and beside Sb. In our tests it moved some heavy elements' by next to nothing, and Bi's in Bi₂Se₃ by over half.", "The gradient at Ni is less sure than the known error says. In our repeats of gradients over 0.3 × 10²¹ V/m² that passed our other checks, our DFT code's and VASP's sizes differed by over a quarter at 17 of 48 sites of Ni and 12 of 44 of Ir, against 4% of all others."], "caution": "Some of these results are doubtful; see the notes after them.", "values": {"sites": {"Ni": {"Vzz_1e21_V_per_m2": 1.39, "asymmetry": 0.05, "isotope": "61Ni", "quadrupole_coupling_size_MHz": 5.45, "highest_NQR_line_MHz": 2.73}, "Pd1": {"Vzz_1e21_V_per_m2": 2.06, "asymmetry": 0.87, "isotope": "105Pd", "quadrupole_coupling_size_MHz": 32.8, "highest_NQR_line_MHz": 8.87}, "Pd2": {"Vzz_1e21_V_per_m2": -2.96, "asymmetry": 0.11, "isotope": "105Pd", "quadrupole_coupling_size_MHz": 47.3, "highest_NQR_line_MHz": 14.2}, "Sb": {"Vzz_1e21_V_per_m2": -8.35, "asymmetry": 0.08, "Vzz_axis": "at 38° to its shortest bond (to Ni)", "isotope": "121Sb", "quadrupole_coupling_size_MHz": 110, "highest_NQR_line_MHz": 32.8}}}, "structure": {"cell": {"a": 5.771, "b": 12.677, "c": 5.652}, "sites": [["Ni", "4a", 0, 0, 0.25], ["Pd", "4b", 0.5, 0, 0.25], ["Pd", "8j", 0.2368, 0.1555, 0], ["Sb", "8j", 0.2338, 0.8648, 0]], "relaxed_in": "r²SCAN", "starting_structure": "a calculated one from the Alexandria database"}, "ground_state": {"method": "r²SCAN", "program": "our DFT code", "energy_above_hull_meV_per_atom": 64, "magnetic_order": "none"}, "notes_on_the_results": {"notes": ["Among the atoms of Sb, Vzz lies along 2 different directions.", "By Löwdin's projections, Sb's p orbital along the axis of Vzz holds 1.18 electrons, and the two across it 1.11 each on average. These counts move charge from anions to cations, so they compare only between sites with like neighbours, and to about 0.03 electron. In our tests an imbalance of under 0.2 electron followed the gradient poorly.", "The gradient at Pd1 and Pd2 is what is left of large parts that cancel. In our repeats of gradients over 0.3 × 10²¹ V/m² that passed our other checks, our DFT code's and VASP's sizes differed by over a quarter at 3 of 36 sites of Pd and 12 of 55 of Pt.", "At Ni, Pd1 and Pd2, a coarser mesh of k-points may change the gradient by up to a quarter, or by 0.04 × 10²¹ V/m² where it is small.", "Where the asymmetry is near 1, Vzz's sign and axis say little."]}, "run_times": {"this_property": ["Our DFT code, r²SCAN single point with electric field gradients, 2 runs (12 atoms): 7 s (432 k-points) and 25 s (972 k-points) on 16 vCPUs.", "Our DFT code, r²SCAN single point (12 atoms, 432 k-points): 23 s on 16 vCPUs (Intel Xeon).", "Together these used 15 vCPU-minutes."]}}